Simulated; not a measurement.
{"formula": "GaAlTeO6", "space_group": "P4_2nm", "property": "piezoelectric response", "method": {"name": "r²SCAN, from the Berry phases and stresses of strained cells, the Born charges and the vibrations at Γ, at 0 K", "program": "dft", "known_error": "In our tests of r²SCAN on three crystals like wurtzite, d₃₃ was 2 to 20% from the measured one, and a soft crystal's coefficients, or those whose electrons' and atoms' parts largely cancel, can be much further off."}, "notes": ["The coefficients are the independent ones of one domain, in Voigt's notation, with x along a and y in the plane of a and b. e is for a held strain, and d for a free crystal. Both change sign in the inverted crystal.", "The values leave out spin–orbit coupling.", "The remaining notes are on the crystal's structure and ground state.", "The gap in r²SCAN is typically 20 to 30% too narrow, by our tests."], "caution": "Some of these results are doubtful; see the notes after them.", "structure": {"cell": {"a": 4.506, "c": 8.854}, "sites": [["Ga", "2a", 0, 0, 0], ["Al", "2a", 0, 0, 0.3303], ["Te", "2a", 0, 0, 0.6654], ["O", "4c", 0.1907, 0.1907, 0.4973], ["O", "4c", 0.1965, 0.1965, 0.1697], ["O", "4c", 0.1988, 0.1988, 0.8283]], "relaxed_in": "r²SCAN", "starting_structure": "a calculated one from the Alexandria database"}, "values": {"largest_longitudinal_e_C_per_m2": 0.03, "largest_longitudinal_d_pC_per_N": 0.1, "largest_shear_d_pC_per_N": 0.2, "size_of_hydrostatic_d_pC_per_N": 0.0, "largest_longitudinal_g_mV_m_per_N": 1.0, "largest_thickness_coupling_k2_percent": 0.0, "largest_shear_thickness_coupling_k2_percent": 0.0, "largest_clamped_film_e31f_C_per_m2": 0.03, "largest_harvesting_figure_GPa": 0.01, "e_C_per_m2": {"e15": 0.03, "e31": 0.01, "e33": 0.01}, "d_pC_per_N": {"d15": 0.2, "d31": 0.0, "d33": 0.0}, "elastic_constants_GPa": {"C11": 305, "C12": 174, "C13": 144, "C33": 488, "C44": 134, "C66": 217}}, "ground_state": {"method": "r²SCAN", "program": "dft", "energy_above_hull_meV_per_atom": 3, "magnetic_order": "none"}, "notes_on_the_results": {"notes": ["The longitudinal e is largest in size along any direction 53° from c, at +0.03 C/m². Of that, −0.01 comes from the electrons with the atoms held, and +0.04 from the atoms' shifts.", "A plate's most nearly longitudinal thickness vibration has a coupling k² of under 0.1%, however the plate is cut. A shear thickness vibration's k² is under 0.1% in any cut.", "In a film that its substrate holds in the plane, the transverse coefficient e₃₁,f, which is the charge on its faces for a stretch in the plane, is up to 0.03 C/m² in size, with the film's normal along (x, y, z) = (0.60, 0.60, 0.53). The harvesting figure e₃₁,f²/ε is under 0.1 GPa.", "In size, the largest longitudinal d is 0.1 pC/N, along any direction 54° from c. The largest voltage coefficient g of a plate with electrodes on its faces, which is d over the free crystal's permittivity, both along its normal, is 1.0 mV m/N, along any direction 53° from c. The largest shear coefficient of any cut is 0.2 pC/N in size, with the field along any direction normal to c, and the shear in a plane that contains the field. The hydrostatic coefficient, which is the polarisation that an equal pressure on all sides gives, is 0.0 pC/N in size. For a field along the polar axis, in whichever sense gives the larger result, the least of the three principal strain coefficients is 0.0 pC/N. That is no further from zero than its error of 0.8 pC/N, so its sign isn't settled.", "No total e here reaches 0.1 C/m², and two programs' values can differ by 0.02 C/m², so e and the figures that follow from it are rough."]}, "run_times": {"this_property": ["r²SCAN DFPT Γ-point phonons, permittivity and Born charges with their ground state (18 atoms, 72 k-points, further k-points of its own for the field's response): 53 s on 16 vCPUs (AMD EPYC).", "r²SCAN single point with Berry-phase polarisation, 5 runs (18 atoms, 108 k-points): 14 to 21 s each on 4 vCPUs (AMD EPYC), summing to 91 s.", "Together these used 20 vCPU-minutes."]}}